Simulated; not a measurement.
{"title": "Solution and diffusion of Ar in amorphous W₂N", "host": "amorphous W₂N", "guest": "Ar", "method": "Plane-wave PAW DFT in VASP 6.6.1, as means over periodic cells of 100 to 120 atoms that learned potentials quenched. The learned potential PET-MAD-S 1.6 mapped the guest's sites and hops. r²SCAN chose among them, and relaxed the lowest site and the highest saddle. PBEsol and RPBE are single points on those structures, scaled to their own volumes of the host, and may themselves prefer others. The searches, relaxations and vibrations used 400 eV, the k-point (¼, ¼, ¼), Gaussian smearing of 0.15 eV and, for most elements, cheaper PAW files. The final single points used 500 eV, a shifted 2×2×2 mesh and smearing of 0.1 eV, extrapolated to none, with the files N_GW_new, Ar_GW, W_sv. Atoms were moved without spin. r²SCAN's final run was repeated from starting moments for the glass alone, and for another structure if that or a rough test of its own gained over 0.01 eV. The lower counts, and the other methods have no spin. r²SCAN favours moments, so a few μB in a cell needn't mean that the real glass is magnetic. The potential's own forces on the glass alone were subtracted from it, and we added weak springs against the glass's rearrangements, which it puts too low. Sites and tops were ranked by DFT's single points, less the potential's estimate of their further relaxation, and it also chose the steps of DFT's relaxations. The highest saddle was converged on DFT's forces, has a negative curvature along its mode, and was relaxed to both sides. The energies of the other sites and tops are r²SCAN's single points at structures that the potential relaxed, and so are too high, and can lie over the converged saddle. The chain's neighbours and jumps are all the potential's, and its sample of places is spread evenly over the potential's ranking.", "lab_check": "This sort of case hasn't been checked against measurements. For H in metallic glasses, the same calculation mostly gave barriers that were too high, by 30 to 80%, and too low a D.", "known_errors": "Six cells with H, O or F were repeated in r²SCAN in four ways: on a 3×3×3 mesh, at 600 eV with more exact PAW files, relaxed on the final settings, and in a second program (our DFT code). The activation energy of diffusion moved by at most 0.08 eV or 6%, and the solution energy by at most 0.03 eV or 14% for H, and 0.11 eV or 3% for O and F. The search can err by more. A harder map, from another seed, changed neither energy in three cells with H. In six with O or F it left the solution energy alone, and changed the activation energy by −7 to +3%, or once by −13% through a fall of the glass's own. In three with Cl it moved the solution energy by −0.9 to +0.2 eV (up to 70%), and the activation energy by −8 to +39%. Relaxing four more sites in DFT gave a lower total energy in 2 of 12 cells with O or F, by 8 and 24% of the activation energy, perhaps through falls of the glass's own. No other guest had these tests. They came before a further search, with the guest in each host atom's place, which a cell names if it had it. Between the cells of one glass, the activation energy of diffusion has a standard deviation of about 15%. The solution energy's is 0.06 eV for H in alloys and 0.2 eV in nitrides and carbides (of a typical 0.4 eV), 0.2 to 0.3 eV for N, O and F (about 10%), 0.3 to 0.4 eV for B, C and Cl (35 to 50%), and 0.2, 0.45 and 0.7 eV for He, S and Ar (about 20%). Br's is 0.7 eV, as large as its typical value. A smaller difference between two hosts may be chance.", "the_host": {"cells": "3 periodic cells with no surface, chosen from four or five for a low energy and no strong Bragg peak, though so small a cell can be partly ordered or demixed. Learned potentials quenched them from the melt (PET-MAD-S 1.6 at about 300 K/ps), with springs to keep hot anions from pairing. The learned PET-MAD-S 1.6 annealed each briefly and kept whichever of 520 or more local disturbances, swaps of unlike atoms among them, lowered it, and r²SCAN relaxed it to about zero stress, in our DFT code, which also gave its density and modulus. Such a glass can still settle further, and a deposited film can be more porous, less pure or crystalline.", "atoms_in_a_cell": {"N": 36, "W": 72}, "density_g_cm3": 16.05, "rough_bulk_modulus_GPa": 280.0}, "definitions": "The guest is one added, neutral atom in a cell of fixed size. No atom is taken out, so a slow reaction with the film could end lower. Its solution energy is that of the lowest site found, over the glass and one atom's share of Ar gas, in the same method. The activation energy of permeation is that of the highest saddle on the lowest chain of hops found that repeats without end, in whichever direction is easiest, from the same zero, and can be negative. That of diffusion is the difference of the two. Both are for a dilute guest that has found the lowest site, with no pores, surfaces or other guests, and none of the three includes vibrations. A chain restores the glass once in each period, so any easier way that leaves it changed, as by trading places with its atoms, is missed. Sites at which the potential shows that the glass has had a fall of its own aren't used. Where DFT still finds that the glass's moves at the site or the saddle lower it without the guest, that energy counts from the lower glass. The guest's own damage can hide such a fall, and none is taken out of the total energies of the chain and the other places. Vibrations are the guest's own, harmonic, with the host held, and at the saddle the two highest count. All three can be real there, since the unstable mode also moves the host. A zero-point term is to be added to its energy. D can be off by several orders of magnitude, and by most when cold. It's the chain's mean squared jump times the quantum harmonic rate from the lowest site over the highest saddle, with no tunnelling, no other sites filled and no other saddles. Its mean over the cells is geometric. A partial volume comes from the rise in pressure and the host's rough bulk modulus, and so does the estimated change at a relaxed volume, which isn't included in any value. Neighbours are at most 15% farther than the nearest atom, or 28% once each distance is divided by the sum of the two covalent radii. atoms_near gives the x, y and z from the guest, in Å, of the atoms within 3.4 Å. Charges are Bader's.", "means_over_the_cells": {"solution_energy_eV": {"r²SCAN": 3.8, "PBEsol": 3.54, "RPBE": 4.23}, "zero-point_terms_eV": {"r²SCAN": {"solution_energy": 0.04}}, "log10_of_the_ideal_gas's_pressure_in_bar_that_half_fills_the_lowest_site": {"25 °C": {"r²SCAN": 71.3, "PBEsol": 67.0, "RPBE": 78.7, "spread": 11.7}, "100 °C": {"r²SCAN": 58.4, "PBEsol": 54.9, "RPBE": 64.3, "spread": 9.4}, "400 °C": {"r²SCAN": 35.4, "PBEsol": 33.4, "RPBE": 38.6, "spread": 5.2}}}, "methods_agree_on_the_sign_of": {"solution_energy": true}, "by_cell": {"cell 1": {"search": "On the potential, 220 starts, 100 shakes of the lower sites and 679 rough paths gave sites at 82 places over 1 Å apart, and 31 saddles. No saddles were found to join 12 of the paths that were refined, which count by their highest points. Of its 206 minima, 5 weren't used, as the glass there had made a move that, on the potential, also lowers it without the guest. In its further search for the lowest site, 1077 starts had the guest in a host atom's place, and that atom in a hole beside it.", "no_activation_energy": "DFT converged no saddle at the highest top of the lowest chain. r²SCAN's single point at the potential's structure for that top lies 6.25 eV over the lowest site, in total energy on the searches' settings.", "r²SCAN": {"lowest_site": {"neighbours_Å": "N 2.64, N 2.66, N 2.69, W 2.75, W 2.83, N 2.85, N 2.88, N 2.89, W 2.90, W 3.01, W 3.30, W 3.32, W 3.43, W 3.50", "charge_e": -0.09, "cell's_moment_μB": {"with_the_guest": 0.0, "glass_alone": 0.0}, "wavenumbers_per_cm": "160, 212, 290", "partial_volume_Å³": 15.7, "estimated_change_at_a_relaxed_volume_eV": -0.31, "host's_largest_move_Å": "N 1.98", "without_the_guest": "the glass relaxes to another state, at +0.71 eV on the searches' settings", "atoms_near": "N -0.46 1.62 -2.03; N 1.97 -1.55 0.88; N -2.62 0.35 0.49; W -1.98 1.77 -0.72; W 0.54 -1.42 2.39; N -1.78 -1.36 -1.75; N -0.32 0.61 2.80; N 0.99 -2.14 -1.67; W 2.49 -0.98 -1.11; W 2.35 1.87 -0.21; N 0.87 2.99 0.53; W -2.14 1.33 2.13; W 2.92 0.11 1.58"}, "total_energies_over_the_lowest_site's_on_the_searches'_settings_eV": {"an_even_sample_of_the_places": [["6 N, 4 W", 2.36], ["4 N, 5 W", 3.61], ["4 N, 3 W", 3.99], ["3 N, 4 W", 4.71], ["4 N, 6 W", 5.65], ["2 N, 6 W", 5.66], ["1 N, 7 W", 6.26], ["3 N, 7 W", 7.78], ["1 N, 5 W", 7.93], ["3 N, 4 W", 8.72]]}}}, "cell 2": {"search": "On the potential, 220 starts, 100 shakes of the lower sites and 1,795 rough paths gave sites at 95 places over 1 Å apart, and 15 saddles. No saddles were found to join 8 of the paths that were refined, which count by their highest points. In its further search for the lowest site, 1119 starts had the guest in a host atom's place, and that atom in a hole beside it.", "solution_energy_eV": {"r²SCAN": 3.94, "PBEsol": 4.07, "RPBE": 4.52}, "no_activation_energy": "DFT converged no saddle at the highest top of the lowest chain. r²SCAN's single point at the potential's structure for that top lies 8.12 eV over the lowest site, in total energy on the searches' settings.", "r²SCAN": {"lowest_site": {"neighbours_Å": "N 2.49, W 2.51, N 2.59, N 2.75, N 2.85, N 2.87, W 2.94, W 3.10, W 3.12, W 3.14", "charge_e": -0.08, "cell's_moment_μB": {"with_the_guest": 0.0, "glass_alone": 0.0}, "wavenumbers_per_cm": "197, 203, 319", "partial_volume_Å³": 16.4, "estimated_change_at_a_relaxed_volume_eV": -0.35, "host's_largest_move_Å": "N 2.35", "without_the_guest": "the glass relaxes to another state, at +0.57 eV on the searches' settings", "atoms_near": "N 2.25 1.07 -0.13; W -1.89 -1.62 -0.31; N -0.24 -2.10 -1.50; N -0.68 -2.40 1.15; N 1.39 0.77 2.36; N 2.12 -1.89 0.41; N -1.71 2.09 -1.13; W -0.75 0.86 2.71; W 1.46 2.50 1.11; N 0.10 0.93 -2.98; W -1.18 -0.67 -2.81; W 1.09 -1.96 2.21; W -3.00 0.64 -0.95; W 2.01 1.40 -2.09; W -1.56 2.69 0.85; N 2.20 -0.82 -2.31; W 3.10 -0.24 1.14"}, "total_energies_over_the_lowest_site's_on_the_searches'_settings_eV": {"an_even_sample_of_the_places": [["4 N, 6 W", 0.69], ["4 N, 5 W", 2.73], ["4 N, 4 W", 4.21], ["4 N, 5 W", 4.66], ["4 N, 5 W", 6.1], ["2 N, 5 W", 5.51], ["4 N, 5 W", 5.62], ["2 N, 5 W", 6.38], ["2 N, 4 W", 7.52], ["1 N, 5 W", 9.19]]}}}, "cell 3": {"search": "On the potential, 220 starts, 100 shakes of the lower sites and 619 rough paths gave sites at 97 places over 1 Å apart, and 23 saddles. No saddles were found to join 17 of the paths that were refined, which count by their highest points. In its further search for the lowest site, 1129 starts had the guest in a host atom's place, and that atom in a hole beside it.", "solution_energy_eV": {"r²SCAN": 3.81, "PBEsol": 3.39, "RPBE": 4.27}, "no_activation_energy": "DFT converged no saddle at the highest top of the lowest chain. r²SCAN's single point at the potential's structure for that top lies 7.33 eV over the lowest site, in total energy on the searches' settings.", "r²SCAN": {"lowest_site": {"neighbours_Å": "W 2.63, N 2.65, N 2.70, N 2.70, N 2.77, N 2.80, N 2.85, W 3.04, W 3.09, W 3.26, W 3.30, W 3.32, W 3.33", "charge_e": -0.07, "cell's_moment_μB": {"with_the_guest": 0.0, "glass_alone": 0.0}, "wavenumbers_per_cm": "173, 242, 272", "partial_volume_Å³": 14.3, "estimated_change_at_a_relaxed_volume_eV": -0.27, "host's_largest_move_Å": "N 2.22", "without_the_guest": "the glass relaxes to another state, at +0.93 eV on the searches' settings", "atoms_near": "W -1.12 -1.43 -1.90; N 1.90 1.57 -0.97; N 0.64 -0.65 -2.54; N -2.39 0.17 -1.24; N -2.35 -0.86 1.18; N 2.21 -1.19 1.24; N 0.18 -2.67 -0.96; W -1.33 -0.23 2.72; W 2.73 0.93 1.10; N -1.68 1.64 2.17; N 0.00 -1.79 2.70; W -2.97 1.15 0.68; W 0.22 2.32 2.34; W 1.10 -2.90 1.18; W 1.46 -0.28 2.98"}, "total_energies_over_the_lowest_site's_on_the_searches'_settings_eV": {"an_even_sample_of_the_places": [["2 N, 3 W", 3.31], ["4 N, 4 W", 3.49], ["4 N, 4 W", 5.19], ["2 N, 6 W", 4.13], ["3 N, 4 W", 5.97], ["4 N, 5 W", 5.63], ["5 N, 4 W", 5.76], ["4 N, 6 W", 7.11], ["4 N, 6 W", 7.12], ["5 W", 8.11]]}}}}, "doubts": ["Some of these results are doubtful; see the notes after them."], "notes_on_the_results": {"doubts": ["In cell 1, the guest at another site set off a fall of the glass's own, of 0.34 eV in r²SCAN on the searches' settings, so this cell isn't fully settled. Counted from that lower glass, the site was less deep.", "In cell 1, at the lowest site one of the host's N atoms has moved 2.0 Å, to another place. The search can miss lower sites of that sort, and the way to this one wasn't calculated.", "In cell 2, the guest at another site set off a fall of the glass's own, of 0.73 eV in r²SCAN on the searches' settings, so this cell isn't fully settled. Counted from that lower glass, the site was less deep.", "In cell 2, at the lowest site one of the host's N atoms has moved 2.3 Å, to another place. The search can miss lower sites of that sort, and the way to this one wasn't calculated.", "In cell 3, at the lowest site one of the host's N atoms has moved 2.2 Å, to another place. The search can miss lower sites of that sort, and the way to this one wasn't calculated."]}, "run_times": ["r²SCAN relaxation of the glass alone, in VASP, 3 runs (108 atoms): 594 to 3,598 s each on 16 vCPUs (Intel Xeon).", "a map of the guest's sites and hops on the learned potential PET-MAD-S 1.6, 3 runs (109 atoms): 3,332 to 14,109 s each on 32 vCPUs (AMD EPYC).", "r²SCAN single points, relaxations and vibrations at the guest's sites, in VASP, 12 runs (109 atoms): 441 to 3,137 s each on 32 vCPUs (AMD EPYC, Intel Xeon).", "final r²SCAN single point without spin, in VASP, 11 runs (108 to 109 atoms): 782 to 1,992 s each on 32 vCPUs (AMD EPYC, Intel Xeon).", "final r²SCAN single point with spin, in VASP, 3 runs (108 atoms): 2,377 to 2,648 s each on 32 vCPUs (AMD EPYC, Intel Xeon).", "r²SCAN single points with and without spin, in VASP, 8 runs (108 to 109 atoms): 460 to 1,528 s each on 16 vCPUs (AMD EPYC, Intel Xeon).", "final PBEsol single point without spin, in VASP, 11 runs (108 to 109 atoms): 392 to 609 s each on 32 vCPUs (AMD EPYC, Intel Xeon).", "final RPBE single point without spin, in VASP, 11 runs (108 to 109 atoms): 574 to 1,093 s each on 32 vCPUs (AMD EPYC, Intel Xeon).", "r²SCAN relaxation of the glass with its guest taken out, in VASP, 51 runs (108 atoms): 617 to 2,492 s each on 16 vCPUs (AMD EPYC, Intel Xeon).", "r²SCAN single points, saddles and vibrations along the guest's chains of hops, in VASP, 3 runs (109 atoms): 14,723 to 33,492 s each on 32 vCPUs (AMD EPYC, Intel Xeon).", "the guest in the host's atoms' places, on the learned potential PET-MAD-S 1.6, 3 runs (109 atoms): 1,866 to 2,271 s each on 32 vCPUs (AMD EPYC, Intel Xeon).", "r²SCAN single points of the guest's gas or crystal, in VASP (1 atoms): 42 s on 16 vCPUs (AMD EPYC).", "PBEsol single points of the guest's gas or crystal, in VASP (1 atoms): 31 s on 16 vCPUs (AMD EPYC).", "RPBE single points of the guest's gas or crystal, in VASP (1 atoms): 34 s on 16 vCPUs (AMD EPYC)."]}